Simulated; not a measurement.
{"formula": "Mn3Sb2O4Br4", "space_group": "Cmce", "property": "orbital make-up of the electronic states", "method": {"name": "r²SCAN+U+rVV10 (U = 1.7 eV on Mn), with Löwdin's projections of the states", "program": "our DFT code", "known_error": "In our tests on eleven compounds of Cr to Ni, VASP's U, which acts on other orbitals than our DFT code's, gave the d states 1 to 9 points more of the valence edge, in one made the lowest empty state another band's, and moved the d states' centre up by up to 0.4 eV and the anion's p down by up to 0.6 in the five where those were compared, while another choice of orbitals often changes a share by 10 to 60% of itself."}, "notes": ["Our DFT code projects the states on free atoms' orbitals, made orthogonal by Löwdin's method, and our own script averages over energy, so counts and shares are approximate.", "A shell's centre is the mean energy of the middle 80% of its filled states, over all its element's atoms, and its marks are the means around their 10% and 90% points. Its count includes its share of the bonds, so a formally empty shell has one too.", "What a shell has below the lowest energy that is counted, as in the 2s bands of N, O and F, is left out, so its count can be short.", "Energies are from the valence-band top, and states are counted down to −12 eV, or −17 for Sb 5s. A shell may have gaps between its marks, so its centre is a mean and needn't be a level. Weight in a distant band can pull a mark far out, and the centre too.", "The U lowers the filled states of the shell that it acts on and raises the empty ones, so these figures depend on its size.", "The shares of the highest filled and the lowest empty state are means over any states that are degenerate with them. Those within 0.3 eV can differ, since a flatter band nearby can outweigh that state.", "The rest of the states lies in shells that aren't named, such as most elements' outer s, or in no orbital, as between the atoms. Most metals' empty p shells aren't projected on, so their neighbours' counts and shares take in part of that weight.", "These states are calculated without spin–orbit coupling, which would split Br 4p and Sb 5p.", "The remaining notes are on the crystal's structure and ground state.", "In our tests on oxides, the gap in r²SCAN with a U missed measured ones by 0.5 eV on average, and was about as often too wide as too narrow.", "r²SCAN+U+rVV10 can choose the wrong magnetic order, or give one to a crystal that really has none."], "structure": {"cell": {"a": 6.467, "b": 12.47, "c": 14.632}, "sites": [["Mn", "4a", 0, 0, 0], ["Mn", "8e", 0.25, 0.0121, 0.25], ["Sb", "8f", 0, 0.1124, 0.4473], ["O", "8d", 0.308, 0, 0], ["O", "8f", 0, 0.0457, 0.3275], ["Br", "8f", 0, 0.1279, 0.838], ["Br", "8f", 0, 0.1656, 0.1217]], "relaxed_in": "r²SCAN+U+rVV10 (U = 1.7 eV on Mn)", "starting_structure": "a guess, made by putting other elements into another crystal's structure, and relaxing or resizing it with learned potentials"}, "values": {"filled_shells": {"Mn 3d": {"electrons_per_atom": 5.2, "centre_eV": -3.29, "lower_mark_eV": -4.9, "upper_mark_eV": -1.2}, "Sb 5s": {"electrons_per_atom": 1.6, "centre_eV": -7.03, "lower_mark_eV": -9.9, "upper_mark_eV": -1.6}, "Sb 5p": {"electrons_per_atom": 1.5, "centre_eV": -4.31, "lower_mark_eV": -6.3, "upper_mark_eV": -1.5}, "O 2p": {"electrons_per_atom": 5.1, "centre_eV": -4.17, "lower_mark_eV": -7.3, "upper_mark_eV": -1.7}, "Br 4p": {"electrons_per_atom": 5.6, "centre_eV": -2.54, "lower_mark_eV": -4.2, "upper_mark_eV": -1.2}}, "shares_within_0.3_eV_of_the_valence_band_top_percent": {"Mn 3d": 42, "Br 4p": 29, "O 2p": 21, "Sb 5p": 2, "the rest": 5}, "shares_within_0.3_eV_of_the_conduction_band_bottom_percent": {"Sb 5p": 72, "O 2p": 6, "Br 4p": 5, "Mn 3d": 3, "the rest": 14}, "shares_of_the_highest_filled_state_percent": {"Mn 3d": 42, "Br 4p": 27, "O 2p": 23, "Sb 5p": 2, "the rest": 5}, "shares_of_the_lowest_empty_state_percent": {"Sb 5p": 72, "O 2p": 5, "Br 4p": 5, "Mn 3d": 4, "the rest": 14}}, "ground_state": {"method": "r²SCAN+U+rVV10", "program": "our DFT code", "energy_above_hull_meV_per_atom": 23, "magnetic_order": "antiferromagnetic"}, "run_times": {"this_property": ["Our DFT code, r²SCAN+U+rVV10 single point with density of states (26 atoms, 75 k-points, 400-point k-mesh for the density of states, spin-polarised): 5.9 min on 16 vCPUs (AMD EPYC)."]}}